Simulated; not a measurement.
{"guest": "Hf", "face": "Rh(110)", "about": "Hf in place of Rh, from the face inwards. That bears on whether it gathers at the face of a growing film of Rh, or is buried in it.", "method": "Plane-wave PAW DFT in VASP 6.6.1, with its usual datasets at 450 eV. rev-vdW-DF2 made the structures, from the proposals of the learned potential PET-MAD. RPBE, BEEF-vdW and r²SCAN+rVV10 are single points on those, with all lengths scaled to each one's own lattice. The face is an ideal one, in a small cell with no other defect, and energies are electronic unless they say otherwise. The slab is Rh48, 9.3 Å thick with its lowest 12 atoms held, in a cell of 0.61 nm² by 22.9 Å. Its k-mesh is 3×3 for structures and 4×4 shifted for energies, which are extrapolated from a Gaussian smearing of 0.2 eV, and have a dipole correction. The slab's runs have no spin, and each state was tested for a magnet from one start in rev-vdW-DF2. Against rev-vdW-DF2's, lengths are +1.2% in RPBE, +1.2% in BEEF-vdW, -0.3% in r²SCAN+rVV10. The guest is counted from solid Hf, and the atom that it replaces from solid Rh.", "search": "One Rh atom was replaced in each of 4 of its planes. At each site, PET-MAD relaxed 32 starts up to 1.5 Å off the site, and DFT the lowest one or two that stayed within 2.4 Å of it and left the other atoms on theirs. Any structure in which whole planes of the film had slid was set aside, even if lower, since these values are for the unfaulted film. The guest may be lower between the atoms, on top of the face, or where a neighbour has filled the site, none of which is sought here, and nor is any barrier.", "known_errors": ["Our check against measurements, mostly quoted ones, had only lone atoms in pure metals, with no halogen and only two on a lattice site. It added the interstitials' zero-point energies. For the deepest H's energy against the enthalpy of solution in the bulk, in 14 cases (H), rev-vdW-DF2 was off by a mean 0.11 eV (24% of their mean size), and by 21% in the changes between them, which met our mark. The first figure is 42% in RPBE, 52% in BEEF-vdW and 23% in r²SCAN+rVV10. For the face's state against the deepest, beside the enthalpy of segregation, in 15 cases (C, S, Si and H), rev-vdW-DF2 was off by a mean 0.29 eV (23% of their mean size), and by 56% in the changes between them, which missed our mark. The first figure is 25% in RPBE, 25% in BEEF-vdW and 30% in r²SCAN+rVV10. Those on a lattice site were off by 0.70 eV (50%) and 0.75 eV (79%), against measurements that we had marked beforehand as weak.", "In random samples, the differences between a case's states and tops moved by a mean 0.01 eV (1% of their mean size) and at most 0.10 eV, in 174 cases, with two more k-points each way in rev-vdW-DF2. Lone atoms' formation energies then moved by a mean 0.01 eV (1% of their mean size) and at most 0.14 eV, in 171 cases. The Bader charges' grid wasn't tested.", "Our DFT code, a second code with its own datasets, differed on the energies between states and tops by a mean 0.02 eV (1% of their mean size) and at most 0.14 eV, in 122 cases, and in r²SCAN+rVV10 by a mean 0.02 eV (1% of their mean size) and at most 0.15 eV, in 122 cases. It didn't repeat the formation energies.", "On lattice sites, a larger slab moved those differences in rev-vdW-DF2 by a mean 0.11 eV (13% of their mean size) and at most 0.53 eV, in 18 cases, and the formation energies by a mean 0.09 eV (5% of their mean size) and at most 0.59 eV, in 20 cases.", "Between the atoms, a larger slab moved those differences in rev-vdW-DF2 by a mean 0.08 eV (4% of their mean size) and at most 0.37 eV, in 9 cases, and the formation energies by a mean 0.05 eV (4% of their mean size) and at most 0.20 eV, in 9 cases.", "With three times the starts, on the same potential, 1 of 119 states and 1 of 15 tops were new or over 0.05 eV lower."], "sites": [{"site_under_the_outermost_atoms_Å": 0.0, "the_guest_lies": "in the site", "formation_energy_eV": {"rev-vdW-DF2": -2.79, "RPBE": -2.54, "BEEF-vdW": -2.54, "r²SCAN+rVV10": -2.95, "range": "0.41 eV, 15% of their mean size", "signs": "agree"}, "energy_over_that_at_5.2_Å_eV": {"rev-vdW-DF2": -0.29, "RPBE": -0.09, "BEEF-vdW": 0.02, "r²SCAN+rVV10": -0.27, "range": "0.31 eV, 185% of their mean size", "signs": "too near zero to tell"}, "in_rev-vdW-DF2": {"move_off_the_site_Å": 0.12, "height_over_the_clean_face's_outermost_atoms_Å": 0.12, "nearest_neighbours_Å": {"Rh": [2.66, 2.66, 2.67, 2.67, 2.68, 2.71, 2.71]}, "bader_charge_e": 1.44, "largest_move_of_a_film_atom_Å": 0.04, "it_and_its_neighbours_Å": "Hf 0.00 0.00 0.12; Rh 1.34 1.90 -1.18; Rh -1.34 -1.90 -1.18; Rh 2.23 -0.63 -1.19; Rh -2.23 0.63 -1.19; Rh 0.00 0.00 -2.56; Rh -0.91 2.55 0.03; Rh 0.91 -2.55 0.03"}}, {"site_under_the_outermost_atoms_Å": 1.2, "the_guest_lies": "in the site", "formation_energy_eV": {"rev-vdW-DF2": -2.89, "RPBE": -2.78, "BEEF-vdW": -2.86, "r²SCAN+rVV10": -3.09, "range": "0.31 eV, 11% of their mean size", "signs": "agree"}, "energy_over_that_at_5.2_Å_eV": {"rev-vdW-DF2": -0.38, "RPBE": -0.33, "BEEF-vdW": -0.3, "r²SCAN+rVV10": -0.42, "range": "0.12 eV, 34% of their mean size", "signs": "agree"}, "in_rev-vdW-DF2": {"move_off_the_site_Å": 0.15, "height_over_the_clean_face's_outermost_atoms_Å": -1.05, "nearest_neighbours_Å": {"Rh": [2.65, 2.65, 2.65, 2.65, 2.7, 2.7, 2.79, 2.79, 2.79, 2.79, 2.88]}, "bader_charge_e": 1.57, "largest_move_of_a_film_atom_Å": 0.11, "it_and_its_neighbours_Å": "Hf 0.00 0.00 -1.05; Rh 1.41 1.94 0.07; Rh -1.42 -1.94 0.07; Rh 2.33 -0.62 0.07; Rh -2.33 0.62 0.07; Rh 0.90 -2.54 -1.18; Rh -0.90 2.54 -1.18; Rh 1.35 1.91 -2.57; Rh -1.35 -1.91 -2.57; Rh 2.25 -0.64 -2.57; Rh -2.25 0.64 -2.57; Rh 0.00 0.00 -3.93"}}, {"site_under_the_outermost_atoms_Å": 4.0, "the_guest_lies": "in the site", "formation_energy_eV": {"rev-vdW-DF2": -2.64, "RPBE": -2.59, "BEEF-vdW": -2.68, "r²SCAN+rVV10": -2.82, "range": "0.23 eV, 9% of their mean size", "signs": "agree"}, "energy_over_that_at_5.2_Å_eV": {"rev-vdW-DF2": -0.14, "RPBE": -0.14, "BEEF-vdW": -0.11, "r²SCAN+rVV10": -0.15, "range": "0.04 eV, 30% of their mean size", "signs": "agree"}, "in_rev-vdW-DF2": {"move_off_the_site_Å": 0.09, "height_over_the_clean_face's_outermost_atoms_Å": -3.86, "nearest_neighbours_Å": {"Rh": [2.69, 2.69, 2.71, 2.71, 2.71, 2.71, 2.71, 2.71, 2.71, 2.72, 2.74, 2.77]}, "bader_charge_e": 1.58, "largest_move_of_a_film_atom_Å": 0.11, "it_and_its_neighbours_Å": "Hf 0.00 0.00 -3.86; Rh 0.90 -2.53 -3.93; Rh -0.90 2.53 -3.93; Rh -1.37 -1.93 -2.54; Rh 1.37 1.93 -2.54; Rh 1.35 1.91 -5.23; Rh -1.35 -1.91 -5.23; Rh 2.29 -0.63 -2.54; Rh -2.29 0.64 -2.54; Rh 2.26 -0.63 -5.23; Rh -2.26 0.63 -5.23; Rh 0.00 0.00 -1.12; Rh 0.00 0.00 -6.63"}}, {"site_under_the_outermost_atoms_Å": 5.2, "the_guest_lies": "in the site", "formation_energy_eV": {"rev-vdW-DF2": -2.5, "RPBE": -2.45, "BEEF-vdW": -2.56, "r²SCAN+rVV10": -2.68, "range": "0.23 eV, 9% of their mean size", "signs": "agree"}, "in_rev-vdW-DF2": {"move_off_the_site_Å": 0.02, "height_over_the_clean_face's_outermost_atoms_Å": -5.24, "nearest_neighbours_Å": {"Rh": [2.68, 2.69, 2.69, 2.69, 2.69, 2.7, 2.7, 2.73, 2.73, 2.73, 2.73, 2.73]}, "bader_charge_e": 1.57, "largest_move_of_a_film_atom_Å": 0.1, "it_and_its_neighbours_Å": "Hf 0.00 0.00 -5.24; Rh 0.00 0.00 -7.92; Rh 0.90 -2.53 -5.21; Rh -0.90 2.53 -5.21; Rh -1.35 -1.91 -3.91; Rh 1.35 1.91 -3.91; Rh 2.26 -0.64 -3.90; Rh -2.26 0.64 -3.90; Rh 1.36 1.92 -6.62; Rh -1.36 -1.92 -6.62; Rh 2.27 -0.64 -6.62; Rh -2.27 0.64 -6.62; Rh 0.00 0.00 -2.51"}}], "run_times": ["rev-vdW-DF2 single points on a crystal at several volumes in VASP, 2 runs (1 to 2 atoms): 280 to 361 s each on 16 vCPUs (AMD EPYC, Intel Xeon).", "RPBE single points on a crystal at several volumes in VASP, 2 runs (1 to 2 atoms): 28 to 37 s each on 16 vCPUs (AMD EPYC, Intel Xeon).", "BEEF-vdW single points on a crystal at several volumes in VASP, 2 runs (1 to 2 atoms): 242 to 448 s each on 16 vCPUs (AMD EPYC, Intel Xeon).", "r²SCAN+rVV10 single points on a crystal at several volumes in VASP, 2 runs (1 to 2 atoms): 82 to 334 s each on 16 vCPUs (AMD EPYC, Intel Xeon).", "a search with the learned potential PET-MAD, 5 runs (48 atoms): 33 to 74 s each on 16 vCPUs (AMD EPYC, Intel Xeon).", "rev-vdW-DF2 relaxation of a slab in VASP, with the learned potential PET-MAD choosing the steps, 6 runs (48 atoms): 812 to 1,192 s each on 16 vCPUs (AMD EPYC, Intel Xeon).", "rev-vdW-DF2 single point on a slab in VASP, with Bader's charges by critic2, 5 runs (48 atoms): 676 to 833 s each on 16 vCPUs (AMD EPYC, Intel Xeon).", "RPBE, BEEF-vdW and r²SCAN+rVV10 single points on a slab in VASP, 5 runs (48 atoms): 1,880 to 5,028 s each on 16 vCPUs (AMD EPYC, Intel Xeon).", "rev-vdW-DF2 test for spin in VASP, 5 runs (48 atoms): 2,247 to 10,288 s each on 16 vCPUs (AMD EPYC, Intel Xeon)."]}